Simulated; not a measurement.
{"film": "amorphous In₂O₃ (in cells of 150 atoms)", "defect": "one H in an oxygen vacancy", "series": "Single H atoms in oxygen vacancies in amorphous In₂O₃ (in cells of 150 atoms), from site to site", "method": "Plane-wave PAW DFT in our DFT code, at the one k-point (¼, ¼, ¼) and at the film's own fixed lattice. r²SCAN found the structures, with the middle of a smooth cutoff at 330 eV in the searches and then at 540 eV. HSE06, DD-PBE0 and HISS are single points at those structures, at 510 eV. DD-PBE0 has 1/ε∞ = 0.238 of exact exchange, by the film's calculated ε∞, and HISS is a double range-separated hybrid. An even number of electrons was relaxed without spin, and then tested for a lower magnetic state in r²SCAN, but in the hybrids only at saddles with a narrow gap. \"HSE06, relaxed\" is no single point, but has each structure converged again in HSE06. At each charge DFT relaxed starting structures about the site, and for a full shell that stayed there a learned potential proposed more. The lowest form at the site was taken, which needn't be the lowest in the cell. Where hops were searched, it then settled, step by step, into any lower minimum that it reaches with its electrons kept, either over less than 0.2 eV or, if that minimum is no hop away, by a way no higher than its lowest hop. Values are for the settled form unless they say otherwise. Only forms with the H on metal were searched, and a hydroxyl beside trapped electrons may lie lower, as one did by 1.1 eV in r²SCAN in a cell of amorphous SnO₂. Further electrons count as the defect's if a metal within 4.2 Å of the H has a good share of them, so their trap may be a new bond beside it. Some starts at −1 moved metals, an O or the H by 1 to 3 Å to make room for one, and how fast such a form arises is unknown. The learned potential followed up only the first round of those starts, and only where that gave a new or lower form. A formation energy has the Fermi level at the conduction edge, counts O from ½O₂ and H from ½H₂ at rest, and has Kumagai and Oba's correction for a charge's images. A level (q/q′) is the Fermi level at which those charges tie. Levels are counted from the same method's conduction edge in the perfect cell, with its atoms at rest, so a negative one is in the gap and a positive one in the band. That edge is at Γ, from a 2×2×2 mesh. Electrons that spread over more than a quarter of the atoms are the band's, and give no value. Atoms' shares and charges, lengths and harmonic wavenumbers are r²SCAN's. A free energy adds the ideal gas and three modes for each atom that comes or goes, and no other change in the film's vibrations or edges. To see whether the glass itself had relaxed, each full shell's form was undone, with any missing O put back in the best of up to 25 holes. A form one hop away wasn't, and may include such a gain. It's the end of one of the lowest few hops, and others may end lower. A metal counts as bonded to O and to H within 2.65 and 2.45 Å for In. A bond to O is broken or made if it passes that by 0.15 Å on both sides. Coordinates are in Å from the O, the vacant site, the H or the middle of two H.", "film's_making": "The film is modelled by 6 cubic and periodic cells of 150 atoms, with no surface and no hydrogen of their own. They're fully oxidised (In at +3), so no cation dopes them, and they have no carriers. A learned potential cooled each from a melt, at 30 K/ps from 1,900 to 700 K, at no pressure. 6 more of this film's cells were dropped for beginning to crystallise. r²SCAN relaxed the cells to zero pressure, though a cube keeps a shear stress, mostly of 1 to 2 GPa, and aged them: it put a vacancy (neutral, and +2) or a proton at each O, or a hydride beside each metal atom, relaxed, undid that and relaxed again, and kept forms that were over 0.04 eV lower with no O–O or metal–metal bond. A wider search can still find lower ones. A sputtered or ALD film isn't made so, and its structure may differ.", "known_errors": "A random sample of defects was repeated, across some tens of amorphous oxides of In or Sn with various other cations. At the same structures, 34 r²SCAN levels differed in VASP by 0.03 eV, and 70 formation energies by 0.05 (root mean squares; 2 and 4% of the gap). From each method's conduction edge, 136 levels lay on average 0.53 eV higher in r²SCAN than in the RPA with G₀W₀'s edge, and 0.38 higher in HSE06 (20 and 14% of G₀W₀'s gap). DD-PBE0's and HISS's differed from the RPA's by 2 and 4% of it (root mean squares), though their gaps are 19 and 23% wider. None of those was a one-electron level, or that of a hydroxyl's own search. The following tests are of the same methods in amorphous In–Ga–Zn oxides, and not in this film. At 34 sites r²SCAN's search was repeated with twice the effort and another seed. Of their 60 forms, 49 kept their energy within 0.05 eV. Seven came out lower, by up to 0.4 eV (about 30% of r²SCAN's gap), and four higher, by up to 0.75. Forms in five compositions were relaxed again in cells eight times as large, in r²SCAN at the lower cutoff and with no new search. Some bare vacancies then gave their electrons to the band, and fell by 0.4 to 1.5 eV (30% of r²SCAN's gap or more), so the small cell can hold forms that a film wouldn't. They were all three neutral ones whose filled level lay within 0.3 eV of the conduction edge, three of 13 from there to 0.7, and seven of nine at +1 within 0.6, but none of 13 deeper forms. With electrons kept at the defect, 39 levels moved by 0.05 eV (root mean square; 4% of that gap), and 81 formation energies by 0.06, but 20 others, in which more than five atoms move over 0.5 Å, by 0.18 (15%). Those tests were made before starts that rearrange the film were added at −1. With about twice the starts, that form's energy then stayed within 0.05 eV at 11 of 16 sites, fell at two, by up to 0.7 eV (about half of r²SCAN's gap), and rose at three, by up to 0.5. In cells eight times as large, 20 forms with two electrons trapped beside one H were relaxed again too. Five of the nine whose filled level lay over r²SCAN's conduction edge or within 0.3 eV of it gave them to the band, but none of 11 deeper ones. With their electrons kept, their levels moved by 0.05 eV (root mean square; 3% of r²SCAN's gap).", "lab_check": "Nothing that this method gives for defects in this film has been checked against measurements. Against six measured amorphous oxides with Sn or Mg, HSE06's gaps were on average 31% too narrow, and HISS's and DD-PBE0's 12 and 15% off (root mean squares). What follows is of the same method in oxides of In, Ga and Zn alone. We found no measured thermodynamic level or formation energy of this defect in an amorphous film, so those and their trends with composition are unchecked. In crystalline ZnO, r²SCAN makes H on an O site a shallow donor, as is observed. Five of hydrogen's harmonic wavenumbers in crystalline ZnO and In₂O₃ were 5.3% from measured ones in r²SCAN (root mean square, with the stretches' anharmonicity taken out), which just misses our bar of 5%. This defect's two were 8% low and 5% high. HSE06's gap of amorphous InGaZnO₄ is 21% under measured ones, and DD-PBE0's and HISS's are 8 to 9% over.", "cell": {"atoms": "In60 O90", "side_Å": 12.55, "film's_density_g/cm³": 7.01}, "site": "cell 3, site 67 (In4), an O that was chosen at random, apart from its cell's others", "that_O_in_the_perfect_film": {"its_metals_(and_how_many_O_each_has)": "In at 2.01 Å (5 O), In at 2.10 Å (6 O), In at 2.15 Å (5 O), In at 2.59 Å (6 O)", "electron's_potential_energy_over_the_mean_at_O_eV": -0.0, "atoms_within_3.5_Å_xyz": "O 0.00 0.00 0.00; In 0.81 1.30 1.30; In 0.33 0.32 -2.05; In 0.37 -2.10 0.30; In -2.58 -0.18 0.00; O -1.78 0.29 -1.89; O -1.47 -1.78 1.32; O 0.29 -2.00 -1.85; O 2.33 1.01 -1.51; O 0.54 -0.14 2.92; O -2.51 0.79 1.82; O 0.66 3.21 0.25; O 2.91 1.05 1.40; O 1.99 -2.32 1.51; In -1.54 -0.50 3.07"}, "cell's_gap_eV": {"r²SCAN": 1.03, "HSE06": 1.96, "DD-PBE0": 2.54, "HISS": 2.91, "HSE06, relaxed": 2.03}, "calculated_static_permittivity_in_the_correction": 16.6, "level_(+1/−1)_from_the_conduction_edge_eV": {"r²SCAN": 1.11, "HSE06": 1.07, "DD-PBE0": 0.81, "HISS": 0.85}, "that_level_with_the_lower_forms_one_hop_away_eV": {"r²SCAN": 1.16, "HSE06": 1.14, "DD-PBE0": 0.88, "HISS": 0.8}, "those_methods_agree_on_it": true, "formation_energy_of_this_site's_vacancy_with_no_H,_before_any_settling_elsewhere,_by_charge_eV": {"0": {"r²SCAN": 2.9, "HSE06": 2.72, "DD-PBE0": 2.71, "HISS": 3.27, "HSE06, relaxed": 2.71}}, "notes": ["At charge 0, in r²SCAN, HSE06 and relaxed HSE06, the highest filled level lies over the conduction edge or within 0.6 eV of it, so in a larger cell the band may take its electrons.", "At charge −1, in r²SCAN and HSE06, the highest filled level lies over the conduction edge or within 0.3 eV of it, so in a larger cell the band may take its electrons.", "At charge −1, relaxing in HSE06 led to another structure, with a move of 0.6 Å, so that has no value."], "note_on_the_runs": "A run of rough relaxations has up to four, with the time of all and the steps of the longest.", "run_times": ["rough r²SCAN relaxations of a search, in our DFT code, 42 runs (150 atoms): 38 to 978 s each on 4 vCPUs (AMD EPYC, Intel Xeon).", "relaxations with a learned potential, and not DFT, 2 runs (150 atoms): 4 to 9 s each on one shared H100.", "r²SCAN relaxation and single point, in our DFT code, 4 runs (150 atoms): 138 to 759 s each on 8 vCPUs (AMD EPYC, Intel Xeon).", "single points in HSE06, DD-PBE0, HISS, with the search for lower states, in our DFT code (150 atoms): 635 s on 16 vCPUs (AMD EPYC).", "HSE06 relaxation and single point, in our DFT code (150 atoms): 564 s on 16 vCPUs (AMD EPYC).", "r²SCAN force constants by finite differences, in our DFT code, 3 runs (150 atoms): 214 to 510 s each on 8 vCPUs (Intel Xeon).", "single points in HSE06, DD-PBE0, HISS, with the search for lower states, in our DFT code, 3 runs (150 atoms): 40 to 106 s each on one H100.", "HSE06 relaxation and single point, in our DFT code, 3 runs (150 atoms): 18 to 44 s each on one H100.", "the molecule O₂ in each method, in our DFT code (2 atoms): 202 s on 8 vCPUs (AMD EPYC).", "the molecule H₂ in each method, in our DFT code (2 atoms): 105 s on 8 vCPUs (AMD EPYC).", "single points in r²SCAN, HSE06, DD-PBE0, HISS, with the search for lower states, in our DFT code (150 atoms): 2,017 s on 32 vCPUs (AMD EPYC).", "single points in HSE06, with the search for lower states, in our DFT code (150 atoms): 684 s on 32 vCPUs (AMD EPYC)."]}